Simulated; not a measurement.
{"material": "amorphous Mo₅₅Zr₃₈Hf₇", "family": "amorphous metals", "design": {"base": "Mo", "second": "Zr", "second_percent": 38, "third": "Hf", "third_percent": 7, "fourth": null, "fourth_percent": 0}, "nominal_atomic_percent": {"Hf": 7.0, "Mo": 55.0, "Zr": 38.0}, "method": "One cell of this glass, which learned potentials quenched from the melt and DFT then relaxed. One cell's values scatter about the glass's. So fast a quench leaves more disorder than a real glass has, and the composition may really crystallise or unmix. VASP then calculated the cells in r²SCAN at one k-point, without spin. A cell counts as relaxed if no force is over 0.15 eV/Å. For the moduli, our DFT code relaxed the atoms of this cell further, to a tolerance of 0.01 eV/Å, in r²SCAN at one k-point, at VASP's volume and with spin treated as in VASP. No atom moved by more than 0.08 Å. Our DFT code then relaxed the atoms again under each of six strains, at ±1%. A cell gives no moduli if an atom then moves by over 0.15 Å. One k-point is coarse for a metal, so a finer mesh could move the moduli either way. The moduli are Voigt's averages, an upper bound. Neighbours are counted within the mean of their solid-angle shells, and their means are over the atoms. The mean bond length averages each kind of bond's median. The formation energy is from the elements' crystals and molecules, whose runs had their own cutoff and k-meshes, with no correction.", "check_against_measurements": {"summary": "Against measurements on amorphous metals, this method's mean error, and its root-mean-square error in a change, were: density 3% high and 9% (31 cases); Young's modulus 9% low and 17% (58 cases, and 2 with no value). Over amorphous materials of all sorts, they were 1% high and 2% for 50 bond lengths, and 1% high and 13% for 53 coordination numbers. No formation energy or thermal conductivity was compared. Magnetisations were compared almost only for alloys rich in Fe, Co and Ni. The spins start parallel, so a dilute alloy can keep a moment here and really be no ferromagnet, as Co₄₅Y₅₅ did, with 0.12 T. Moduli for which DFT relaxed the atoms under strain, as here, weren't compared with measurements. In those that were, a learned potential proposed how the atoms shift, which relaxes them less fully, and so gives stiffer values. So this record's method is probably further below measured moduli, on average, than that comparison shows.", "properties": {"density": {"bar": "missed, with an error in a change of 9%, against a bar of 5.5% and 80% for predicting no change", "least_change_taken_as_resolved": "10%"}, "Young's modulus": {"bar": "unchecked", "least_change_taken_as_resolved": "22%"}}}, "atoms_in_the_cell": {"Hf": 7, "Mo": 55, "Zr": 38}, "density_g_per_cm3": 8.72, "youngs_modulus_gpa": 79.203, "mean_coordination": 12.68, "mean_bond_length_angstrom": 3.028, "formation_energy_ev_per_atom": 0.169, "bulk_modulus_gpa": 145.922, "shear_modulus_gpa": 28.095, "failures": [], "structure_from_the_learned_potential": {"cubic_cell_side_angstrom": 12.394, "positions_angstrom": {"Hf": [[0.892, 1.301, 10.595], [8.419, 3.259, 11.374], [5.296, 7.043, 7.586], [4.061, 0.938, 2.051], [1.338, 1.839, 1.765], [4.017, 6.243, 12.332], [4.996, 8.723, 10.541]], "Mo": [[9.751, 2.883, 5.748], [6.646, 7.504, 0.45], [4.759, 8.815, 1.459], [7.083, 2.036, 6.456], [1.978, 1.469, 7.504], [5.168, 3.441, 11.596], [9.152, 8.607, 1.248], [11.402, 2.47, 0.332], [2.799, 6.713, 9.716], [0.09, 4.168, 6.01], [11.379, 3.51, 10.145], [10.081, 0.585, 6.451], [7.069, 6.875, 5.116], [8.389, 8.124, 10.942], [10.956, 0.437, 3.161], [8.632, 7.232, 7.072], [8.717, 11.36, 4.779], [11.674, 2.195, 7.948], [5.522, 11.959, 10.016], [6.353, 2.355, 9.203], [0.927, 11.727, 3.291], [9.569, 5.544, 10.071], [8.854, 2.557, 8.557], [0.213, 5.952, 4.401], [6.618, 4.908, 0.905], [6.063, 0.958, 12.108], [10.084, 10.376, 9.535], [6.603, 2.44, 1.644], [7.004, 9.044, 2.995], [4.713, 5.455, 4.922], [4.246, 10.986, 0.124], [3.123, 0.994, 4.83], [4.341, 4.697, 9.465], [3.619, 1.937, 9.442], [0.146, 6.161, 9.966], [1.839, 11.563, 0.479], [7.868, 0.196, 10.348], [4.643, 0.716, 7.397], [2.146, 9.021, 1.674], [8.965, 6.116, 0.09], [11.697, 0.013, 0.672], [9.342, 10.959, 2.346], [8.154, 6.558, 2.649], [2.999, 8.698, 8.08], [10.155, 7.786, 8.932], [10.008, 9.961, 7.04], [9.821, 10.637, 11.994], [3.48, 1.246, 11.829], [5.439, 6.558, 2.763], [11.309, 4.9, 12.249], [12.357, 10.877, 10.948], [1.205, 6.692, 0.28], [0.975, 4.707, 1.66], [5.218, 2.214, 4.479], [11.544, 10.777, 5.169]], "Zr": [[7.493, 9.476, 9.007], [0.276, 1.194, 5.395], [4.071, 3.919, 2.018], [11.65, 7.527, 6.522], [9.71, 5.488, 4.871], [10.616, 4.938, 7.756], [6.925, 4.175, 3.989], [11.275, 8.005, 11.578], [2.316, 11.054, 6.257], [7.71, 12.107, 7.649], [2.669, 6.599, 3.011], [7.362, 4.663, 7.263], [8.855, 0.794, 0.732], [6.489, 11.758, 2.406], [7.225, 9.429, 5.924], [2.082, 8.882, 11.363], [8.307, 1.424, 3.857], [2.263, 3.645, 4.512], [5.642, 11.933, 5.173], [1.046, 8.821, 4.404], [10.397, 0.742, 10.214], [12.296, 11.809, 8.032], [6.668, 5.819, 10.285], [1.48, 4.13, 8.539], [3.478, 10.726, 3.212], [1.954, 3.969, 11.542], [4.968, 10.289, 7.713], [11.603, 3.328, 3.443], [7.047, 10.398, 12.267], [0.449, 8.963, 8.773], [2.366, 6.407, 6.398], [11.906, 9.811, 1.76], [4.437, 8.443, 4.887], [4.352, 3.509, 6.896], [9.243, 3.903, 1.93], [9.782, 8.596, 4.237], [2.742, 11.357, 9.653], [11.228, 6.664, 2.17]]}}, "structure_relaxed_by_dft": {"cubic_cell_side_angstrom": 12.392, "positions_angstrom": {"Hf": [[0.885, 1.336, 10.622], [8.45, 3.288, 11.401], [5.315, 7.042, 7.605], [4.061, 0.871, 2.081], [1.372, 1.887, 1.72], [4.015, 6.245, 12.36], [4.976, 8.634, 10.523]], "Mo": [[9.698, 2.875, 5.678], [6.635, 7.542, 0.449], [4.759, 8.82, 1.497], [7.076, 2.09, 6.441], [2.061, 1.436, 7.517], [5.191, 3.463, 11.601], [9.109, 8.62, 1.258], [11.417, 2.509, 0.356], [2.748, 6.745, 9.725], [0.109, 4.217, 6.032], [11.415, 3.533, 10.094], [10.053, 0.555, 6.506], [7.066, 6.866, 5.092], [8.352, 8.154, 10.922], [10.958, 0.453, 3.158], [8.706, 7.195, 7.049], [8.824, 11.322, 4.782], [11.644, 2.201, 7.963], [5.534, 11.939, 10.002], [6.305, 2.394, 9.199], [0.962, 11.808, 3.311], [9.532, 5.574, 10.021], [8.74, 2.566, 8.604], [0.237, 5.963, 4.384], [6.638, 4.87, 0.91], [6.054, 0.992, 12.119], [10.002, 10.42, 9.501], [6.637, 2.39, 1.693], [6.957, 9.043, 3.05], [4.73, 5.418, 4.961], [4.242, 10.964, 0.088], [3.079, 1.024, 4.767], [4.317, 4.762, 9.425], [3.604, 1.936, 9.541], [0.082, 6.167, 9.914], [1.848, 11.576, 0.507], [7.851, 0.248, 10.297], [4.617, 0.697, 7.422], [2.087, 8.951, 1.656], [8.969, 6.116, 0.084], [11.705, 0.045, 0.665], [9.327, 10.941, 2.33], [8.169, 6.538, 2.633], [2.968, 8.71, 8.055], [10.179, 7.784, 8.934], [10.042, 9.952, 7.041], [9.832, 10.634, 11.981], [3.43, 1.25, 11.911], [5.45, 6.534, 2.771], [11.311, 4.958, 12.173], [12.328, 10.925, 10.963], [1.198, 6.665, 0.301], [0.997, 4.687, 1.725], [5.259, 2.136, 4.42], [11.614, 10.783, 5.149]], "Zr": [[7.473, 9.42, 8.935], [0.24, 1.199, 5.466], [4.046, 3.879, 1.992], [11.716, 7.438, 6.539], [9.734, 5.49, 4.811], [10.494, 4.847, 7.697], [6.972, 4.155, 3.961], [11.231, 8.043, 11.551], [2.314, 11.056, 6.24], [7.657, 12.082, 7.586], [2.715, 6.604, 3.053], [7.301, 4.685, 7.219], [8.866, 0.787, 0.7], [6.525, 11.768, 2.387], [7.191, 9.395, 5.904], [2.052, 8.87, 11.364], [8.332, 1.37, 3.868], [2.293, 3.674, 4.508], [5.62, 11.882, 5.145], [1.067, 8.838, 4.419], [10.378, 0.793, 10.206], [12.329, 11.852, 8.107], [6.679, 5.79, 10.299], [1.536, 4.121, 8.533], [3.443, 10.629, 3.22], [2.013, 4.003, 11.518], [4.934, 10.257, 7.72], [11.655, 3.277, 3.509], [7.008, 10.46, 12.182], [0.397, 9.01, 8.785], [2.432, 6.397, 6.382], [11.88, 9.854, 1.781], [4.415, 8.435, 4.984], [4.328, 3.446, 6.891], [9.321, 3.859, 1.945], [9.809, 8.576, 4.27], [2.736, 11.358, 9.683], [11.238, 6.676, 2.118]]}}, "run_times": ["tight r²SCAN relaxation in our DFT code, 6 runs (100 atoms): 43 to 101 s each on 16 vCPUs (AMD EPYC, Intel Xeon).", "r²SCAN relaxations in our DFT code at a strain of each sign, 22 runs (100 atoms): 72 to 322 s each on 16 vCPUs (AMD EPYC, Intel Xeon)."]}